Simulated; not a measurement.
{"formula": "Ca2Pt2AlSn3", "space_group": "Cm", "property": "plasma frequency and Fermi velocity", "method": {"name": "r²SCAN", "program": "The DFT code and BoltzTraP2 26.3.1", "known_error": "In our tests on 28 metals, its plasma frequencies missed the measured ones by 13% in the median and were mostly too high, most of all in the magnets Fe and FeSn, at 1.7 and 2.6 times the measured."}, "notes": ["BoltzTraP2 interpolated the bands from 845 irreducible k-points. The sums over the Fermi surface are at 300 K, without spin–orbit coupling. The plasma frequency is Drude's, unscreened. All electrons are taken to have one mean free path λ, which isn't calculated. Correlations that make electrons heavier are left out."], "structure": {"cell": {"a": 10.893, "b": 4.349, "c": 7.412, "beta": 89.62}, "sites": [["Ca", "2a", 0, 0, 0], ["Ca", "2a", 0.1357, 0, 0.5195], ["Pt", "2a", 0.2706, 0, 0.9869], ["Pt", "2a", 0.8486, 0, 0.5037], ["Al", "2a", 0.7323, 0, 0.8055], ["Sn", "2a", 0.4207, 0, 0.2935], ["Sn", "2a", 0.4301, 0, 0.7038], ["Sn", "2a", 0.7012, 0, 0.1995]], "relaxed_in": "r²SCAN", "starting_structure": "a calculated one from the Open Quantum Materials Database"}, "values": {"plasma_frequency_eV": 3.85, "rms_fermi_velocity_1e5_m_per_s": 6.75, "resistivity_times_mean_free_path_1e-16_ohm_m2": 24.4, "lowest_plasma_frequency_eV": 3.5, "highest_plasma_frequency_eV": 4.19, "resistivity_times_mean_free_path_along_best_axis_1e-16_ohm_m2": 21.4, "resistivity_times_mean_free_path_along_worst_axis_1e-16_ohm_m2": 29.1}, "ground_state": {"method": "r²SCAN", "program": "dft", "energy_above_hull_meV_per_atom": 42, "magnetic_order": "none"}, "notes_on_the_results": {"notes": ["The plasma frequency is 4.19 eV along b, 3.83 at 10° from the normal to the ab plane and 3.50 at 10° from a, with a root mean square of 3.85. On their own k-mesh, these sums have 0.27 states per eV and atom at the Fermi level.", "The resistivity times λ is 21.4 × 10⁻¹⁶ Ω m² along b, 23.9 at 2° from the normal to the ab plane and 29.1 at 2° from a, with a harmonic mean of 24.4."]}, "run_times": {"this_property": ["r²SCAN single point with band energies, 5 runs (8 atoms, 288 k-points): from 12 s (bands at 320 k-points) to 31 s (bands at 845 k-points) on 16 vCPUs (AMD EPYC), summing to 97 s.", "BoltzTraP2, band interpolation and Boltzmann transport, 3 runs (8 atoms, 4 bands): from 7 s (134 irreducible k-points) to 9 s (845 irreducible k-points) on 4 vCPUs (AMD EPYC), summing to 24 s.", "Together these used 27 vCPU-minutes."]}}